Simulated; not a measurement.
{"formula": "SrSiF6", "space_group": "R-3m", "property": "band gap under pressure", "method": {"name": "r²SCAN, from cells of slightly less and more volume with the shape and atoms relaxed, at 0 K", "program": "dft", "known_error": "In our tests of r²SCAN on nine mostly stiff crystals without moments, the gap's dE/d ln V was on average 1.0 eV from the measured one and its dE/dP 7 meV per GPa, though a soft crystal's error per GPa can be many times that."}, "notes": ["The remaining notes are on the crystal's structure and ground state.", "The gap of a halide in r²SCAN is typically 25 to 35% too narrow, by our tests."], "caution": "The crystal's structure or ground state is in some doubt; see the notes after the results.", "values": {"gap_slope_with_pressure_meV_per_GPa": 96.5, "gap_slope_with_log_volume_eV": -6.82, "least_direct_gap_slope_with_log_volume_eV": -6.82, "hydrostatic_bulk_modulus_GPa": 70.6}, "structure": {"cell": {"a": 6.968, "c": 6.643}, "sites": [["Sr", "3a", 0, 0, 0], ["Si", "3b", 0, 0, 0.5], ["F", "18h", 0.1129, 0.8871, 0.651]], "relaxed_in": "r²SCAN", "starting_structure": "a calculated one, made by putting other elements into a structure from the Materials Project or the Crystallography Open Database and relaxing it with the learned potential PET-OMat"}, "ground_state": {"method": "r²SCAN", "program": "dft", "energy_above_hull_meV_per_atom": 0, "band_gap_eV": 8.69, "magnetic_order": "none"}, "notes_on_the_results": {"notes": ["With 2% less and more volume (steps of 0.02 in ln V), and the shape and atoms relaxed, the pressure changes by +1.50 and −1.33 GPa, which is a bulk modulus of 70.6 GPa. Each 1% of volume changes a by 0.36% and c by 0.28%.", "The r²SCAN gap changes by +138 meV when squeezed and by −135 meV when stretched, so dE/d ln V is −6.82 eV and dE/dP is 96.5 meV per GPa.", "The gap stays direct, so the least direct gap has nearly the same slope.", "The remaining notes are on the crystal's structure and ground state.", "Learned potentials relaxed some other structures of this formula and put them higher, and DFT didn't calculate them, so one may still be lower."]}, "run_times": {"this_property": ["r²SCAN relaxation in a fixed cell, 5 runs (8 atoms, 8×8×8 k-mesh): from 6 s (1 step) to 10 s (4 steps) on 16 vCPUs (AMD EPYC), summing to 37 s.", "r²SCAN single point with band energies, 3 runs (8 atoms): from 7 s (5×5×5 k-mesh, bands at 50 k-points) to 8 s (100 k-points, bands at 39 k-points) on 4 vCPUs (AMD EPYC), summing to 23 s.", "Together these used 11 vCPU-minutes."]}}